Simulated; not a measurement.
{"formula": "CaAgP", "space_group": "P-62m", "property": "point defect", "of": {"defect": "Li on Ca's site"}, "method": {"name": "r²SCAN supercell at one k-point, searched from several starting structures in PBEsol, corrected for its size, and set against HSE06's band edges", "program": "VASP 6.6.1, with our DFT code for the band edges and the permittivity, and pydefect 0.10.1 for the correction", "known_error": "Twenty-four acceptors' levels were 0.26 eV from measured ones on average, and mostly too deep; formation energies were 0.5 eV off for Schottky and Frenkel pairs, nearly all in halides, and a like calculation of neutral oxygen vacancies was 0.8 eV off; those tests had no host whose gap r²SCAN closes."}, "notes": ["Charges from +1 to −1 were calculated, in a supercell of 54 atoms whose images lie 10.9 Å apart. There, at one mean-value k-point, away from Γ, VASP relaxed eight defect structures with PBEsol, and then, with r²SCAN, the best at each charge that the defect held. A relaxation stops, often at its first step in the second functional, once it is predicted to gain under 4 meV more in the first or 8 meV in the second, and that gain is counted. One that runs out of steps may have up to 50 meV left. The size correction (after Kumagai and Oba) uses a static permittivity of 18 to 25 by axis, from our DFT code's perturbation theory with r²SCAN. That functional gives this crystal next to no gap, so the permittivity is a rough one, from a coarse k-mesh that avoids the points of high symmetry."], "caution": "Some of these results are doubtful; see the notes after them.", "structure": {"cell": {"a": 7.031, "c": 4.184}, "sites": [["Ca", "3f", 0.4119, 0, 0], ["Ag", "3g", 0.7482, 0, 0.5], ["P", "1a", 0, 0, 0], ["P", "2d", "1/3", "2/3", 0.5]], "relaxed_in": "r²SCAN", "starting_structure": "a measured one from the Crystallography Open Database"}, "values": {"host_band_gap_eV": 0.15, "stable_charges": [0, -1], "transition_levels": [{"charges": "0/-1", "above_valence_band_eV": 0.02, "below_conduction_band_eV": 0.13, "kind": "shallow acceptor"}], "formation_energy_with_fermi_level_at_valence_band_top_eV": {"0": 0.25, "-1": 0.28}, "formation_energy_with_fermi_level_in_mid_gap_eV": 0.2, "growth_for_these_energies": {"favours_the_defect": "most", "chemical_potentials_from_elements_at_0_K_eV": {"Li": -1.04, "Ca": -2.33}, "in_equilibrium_with": ["elemental Ag", "solid Ca₅P₈ from the Materials Project", "solid LiCa₃Ag₂P₃ from our own calculations"]}}, "ground_state": {"method": "r²SCAN", "program": "our DFT code", "energy_above_hull_meV_per_atom": 0, "magnetic_order": "none"}, "notes_on_the_results": {"notes": ["Aligned by the mean electrostatic potential, HSE06's valence-band top lies 0.21 eV below r²SCAN's, and its conduction-band bottom 0.06 eV below r²SCAN's, whose gap is 0.01 eV with the supercell's settings. Since its bands meet or nearly do, r²SCAN's edges needn't be the same states as HSE06's, so whatever rests on them is rough. Unless it is said below, a deep level stays put while those edges move, so its depth changes by that edge's shift.", "The level (0/−1) is shallow: no deeper state of its hole was found by a search that began in PBEsol, and a hydrogen-like model with a calculated band mass of 0.68 free-electron masses binds it by roughly 0.023 eV.", "At a charge of −1, it has 5 P at 2.75 to 3.05 Å and 6 Ag at 3.13 to 3.18 Å, where Ca had 5 P at 2.90 to 2.98 Å and 6 Ag at 3.16 to 3.28 Å.", "With so narrow a gap in r²SCAN the bands are far from parabolic, so the band mass is rough, and so is a shallow level's depth. Only the nearest neighbours are listed, so longer bonds may be left out.", "The remaining notes are on the crystal's structure and ground state.", "The ground state's bands, in r²SCAN, touch or overlap only slightly, and that functional can close a real gap."]}, "run_times": {"this_property": ["Our DFT code, r²SCAN single point (9 atoms, 96 k-points): 9 s on 4 vCPUs (AMD EPYC).", "Our DFT code, HSE06 single point with band energies, 3 runs (9 atoms, 112 k-points): from 54 s (bands at 1 k-point) to 71 s (bands at 3 k-points) on 16 vCPUs (AMD EPYC), summing to 3.1 min.", "Our DFT code, r²SCAN single point with band energies (9 atoms, 112 k-points, bands at 4 k-points): 10 s on 4 vCPUs (AMD EPYC).", "Our DFT code, r²SCAN DFPT permittivity and Born charges with their ground state (9 atoms, 54 k-points): 4.7 min on 4 vCPUs (AMD EPYC).", "Our DFT code, r²SCAN DFPT Γ-point phonons with their ground state (9 atoms, 54 k-points): 16 min on 4 vCPUs (AMD EPYC).", "pydefect, finite-size charge corrections, 7 runs: 2 to 3 s each on 4 vCPUs (AMD EPYC), summing to 17 s.", "Its runs, timed or not, include those on the perfect crystal, and any on an element, but not those behind its hull of competing phases."]}}